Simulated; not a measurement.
{"formula": "La3Cr2CmV2O12", "space_group": "Pmm2", "property": "electric field gradients and quadrupole couplings", "method": {"name": "r²SCAN+U (U = 1 eV on Cr and 1 eV on V)", "program": "dft", "known_error": "In our tests on 74 crystals, none a known magnet or with a U, 83 quadrupole couplings lay typically 10% from the measured ones, but small ones can be far off, and in four salts with nearly degenerate d orbitals Fe's Mössbauer splittings were mostly 1.6 to 3 times too large."}, "notes": ["The gradients are for atoms at rest. Vzz is the tensor's principal value of largest size. A coupling is the size of eQVzz/h, for the isotope's tabulated quadrupole moment Q (Stone, IAEA, INDC(NDS)-0833, 2021). A site's number counts its element's sites in the structure's order.", "Spin–orbit coupling is left out, which can move the gradients at and beside Cm. In our tests it moved some heavy elements' by next to nothing, and Bi's in Bi₂Se₃ by over half.", "The gradients are those of the magnetic state, whose order, uneven filling of the orbitals or slight distortion can give a site a gradient or an asymmetry that the structure's symmetry forbids. Where it makes a site's atoms differ, the largest is given. An NQR line leaves out the hyperfine field of that order, which would split it.", "The remaining notes are on the crystal's structure and ground state.", "Nearly all the compounds of Cm from which the hull is built are copies of like elements' compounds, so a missing competing phase is likelier than usual.", "In our tests on oxides, the gap in r²SCAN with a U missed measured ones by 0.5 eV on average, and was about as often too wide as too narrow.", "r²SCAN+U can choose the wrong magnetic order, or give one to a crystal that really has none."], "caution": "Some of these results are doubtful; see the notes after them.", "values": {"sites": {"La1": {"Vzz_1e21_V_per_m2": 19.1, "asymmetry": 0.34, "isotope": "139La", "quadrupole_coupling_size_MHz": 95.1, "highest_NQR_line_MHz": 20.1}, "La2": {"Vzz_1e21_V_per_m2": 21.5, "asymmetry": 0.48, "isotope": "139La", "quadrupole_coupling_size_MHz": 107, "highest_NQR_line_MHz": 22.4}, "La3": {"Vzz_1e21_V_per_m2": 20.5, "asymmetry": 0.38, "isotope": "139La", "quadrupole_coupling_size_MHz": 102, "highest_NQR_line_MHz": 21.6}, "Cr": {"Vzz_1e21_V_per_m2": -1.1, "asymmetry": 0.81, "isotope": "53Cr", "quadrupole_coupling_size_MHz": 3.98, "highest_NQR_line_MHz": 2.2}, "Cm": {"Vzz_1e21_V_per_m2": null}, "V": {"Vzz_1e21_V_per_m2": 7.43, "asymmetry": 0.53, "Vzz_axis": "at 55° to its shortest bond (to O)", "isotope": "51V", "quadrupole_coupling_size_MHz": 9.34, "highest_NQR_line_MHz": 1.94}, "O1": {"Vzz_1e21_V_per_m2": 4.23, "asymmetry": 0.09, "isotope": "17O", "quadrupole_coupling_size_MHz": 2.62, "highest_NQR_line_MHz": 0.784}, "O2": {"Vzz_1e21_V_per_m2": 1.89, "asymmetry": 0.58, "isotope": "17O", "quadrupole_coupling_size_MHz": 1.17, "highest_NQR_line_MHz": 0.332}, "O3": {"Vzz_1e21_V_per_m2": 4.2, "asymmetry": 0.12, "isotope": "17O", "quadrupole_coupling_size_MHz": 2.6, "highest_NQR_line_MHz": 0.778}, "O4": {"Vzz_1e21_V_per_m2": 2.07, "asymmetry": 0.68, "isotope": "17O", "quadrupole_coupling_size_MHz": 1.28, "highest_NQR_line_MHz": 0.358}, "O5": {"Vzz_1e21_V_per_m2": 3.75, "asymmetry": 0.25, "isotope": "17O", "quadrupole_coupling_size_MHz": 2.32, "highest_NQR_line_MHz": 0.688}, "O6": {"Vzz_1e21_V_per_m2": -1.9, "asymmetry": 0.13, "isotope": "17O", "quadrupole_coupling_size_MHz": 1.17, "highest_NQR_line_MHz": 0.351}, "O7": {"Vzz_1e21_V_per_m2": 3.38, "asymmetry": 0.22, "isotope": "17O", "quadrupole_coupling_size_MHz": 2.09, "highest_NQR_line_MHz": 0.622}, "O8": {"Vzz_1e21_V_per_m2": 3.05, "asymmetry": 0.26, "isotope": "17O", "quadrupole_coupling_size_MHz": 1.89, "highest_NQR_line_MHz": 0.559}}}, "structure": {"cell": {"a": 3.938, "b": 7.709, "c": 7.783}, "sites": [["La", "1a", 0, 0, 0], ["La", "1a", 0, 0, 0.4984], ["La", "1b", 0, 0.5, 0.5069], ["Cr", "2h", 0.5, 0.2508, 0.2517], ["Cm", "1b", 0, 0.5, 0.0236], ["V", "2h", 0.5, 0.2523, 0.7544], ["O", "1c", 0.5, 0, 0.2005], ["O", "1c", 0.5, 0, 0.8012], ["O", "1d", 0.5, 0.5, 0.3025], ["O", "1d", 0.5, 0.5, 0.6992], ["O", "2g", 0, 0.2549, 0.2483], ["O", "2g", 0, 0.2499, 0.7535], ["O", "2h", 0.5, 0.1998, 0.4991], ["O", "2h", 0.5, 0.3063, 0.0059]], "relaxed_in": "r²SCAN+U (U = 1 eV on Cr and 1 eV on V)", "starting_structure": "a guess, made by putting other elements into another crystal's structure, with its cell estimated from like compounds, by learned potentials and a fit to DFT's volumes"}, "ground_state": {"method": "r²SCAN+U", "program": "dft", "energy_above_hull_meV_per_atom": 44, "magnetic_order": "antiferromagnetic"}, "notes_on_the_results": {"notes": ["In 10²¹ V/m², Vzz comes out as +55.8 (asymmetry 0.37) at Cm. That isn't given as a value, since the f shell may be partly filled, and this calculation can't be relied on for which of its orbitals are filled.", "By Löwdin's projections, V's d orbitals hold 3.32 electrons, and dxy + dx²−y² − (dxz + dyz)/2 − dz² is +0.51, with z along the axis of Vzz. These counts move charge from anions to cations, so they compare only between sites with like neighbours, and to about 0.03 electron. A positive imbalance makes Vzz more positive, but uneven p orbitals, which aren't counted, often outweigh it.", "Where the asymmetry is near 1, Vzz's sign and axis say little.", "The remaining notes are on the crystal's structure and ground state.", "The crystal's relaxation moved far from the starting structure.", "The electrons with a U may settle in several states, and this is the lowest that a search found in this cell."]}, "run_times": {"this_property": ["r²SCAN+U single point with electric field gradients (40 atoms, 96 k-points, spin-polarised): 3.8 min on 16 vCPUs (Intel Xeon).", "r²SCAN+U single point (40 atoms, 96 k-points, spin-polarised): 4.4 min on 16 vCPUs (Intel Xeon).", "Together these used 2.2 vCPU-hours."]}}